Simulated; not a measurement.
{"formula": "NaLiRhF5", "space_group": "C2/c", "property": "effective masses", "method": {"name": "r²SCAN without spin–orbit coupling or phonons, as the bare bands' conductivity masses, averaged over each edge's carriers at 300 K", "program": "The DFT code and BoltzTraP2 26.3.1"}, "notes": ["A carrier's mass is the harmonic mean over directions.", "The distance to the next band is the least at one k-point, among the states within 0.1 eV of the edge.", "Values are capped at 50 mₑ. A heavier mass is only rough, and the interpolation's noise can make it far too light.", "Coordinates of k are in the reciprocal axes of the conventional cell.", "The remaining notes are on the crystal's structure and ground state.", "In our tests on compounds of Rh, Ir, Pd, Pt or Au with oxygen or a halogen, the gap in r²SCAN was typically 30 to 50% narrower than HSE06's, which may itself be too wide."], "caution": "Some of these results are doubtful; see the notes after them.", "values": {"electron_mass_mₑ": 3.2, "electron_masses_by_direction_mₑ": {"along c": 1.1, "along b": 25, "normal to the bc plane": "over 50"}, "electron_density_of_states_mass_mₑ": 7.4, "effective_density_of_conduction_states_at_300_K_per_cm3": 5e+20, "conduction_bottom_at": "zone-boundary point k = (0, 1, 0)", "distance_to_the_next_conduction_band_eV": 0.79, "hole_mass_mₑ": 5.3, "hole_masses_by_direction_mₑ": {"along c": 1.8, "normal to the bc plane": "over 50", "along b": "over 50"}, "hole_density_of_states_mass_mₑ": 15, "effective_density_of_valence_states_at_300_K_per_cm3": 1.4e+21, "valence_top_at": "near k = (0.62, 0, 0)", "distance_to_the_next_valence_band_eV": 0.06}, "structure": {"cell": {"a": 6.483, "b": 9.165, "c": 7.171, "beta": 112.34}, "sites": [["Na", "4e", 0, 0.3514, 0.25], ["Li", "4e", 0, 0.6883, 0.25], ["Rh", "4a", 0, 0, 0], ["F", "4e", 0, 0.0933, 0.25], ["F", "8f", 0.1243, 0.1904, 0.6208], ["F", "8f", 0.1872, 0.4403, 0.9362]], "relaxed_in": "r²SCAN", "starting_structure": "a calculated one from the Alexandria database"}, "ground_state": {"method": "r²SCAN", "program": "dft", "energy_above_hull_meV_per_atom": 15, "magnetic_order": "none"}, "notes_on_the_results": {"notes": ["Electrons, whose edge lies at the zone-boundary point k = (0, 1, 0): 1.13 mₑ along c, 25.1 along b and 55 normal to the bc plane, with a harmonic mean of 3.19. Their density-of-states mass, with all bands and valleys, is 7.37 mₑ. At the edge's own wavevector, the next band lies 0.88 eV higher. Among the states within 0.1 eV of the edge, that vertical distance falls to about 0.79 eV.", "Holes, whose edge lies at a point near k = (0.62, 0, 0): 1.80 mₑ along c, 100 normal to the bc plane and 250 along b, with a harmonic mean of 5.28. Their density-of-states mass, with all bands and valleys, is 14.8 mₑ. At the edge's own wavevector, the next band lies 0.17 eV lower. Among the states within 0.1 eV of the edge, that vertical distance falls to about 0.06 eV.", "The gap of these bands, 1.81 eV, is well under HSE06's with spin–orbit coupling, 3.66, but HSE06 can overstate the gaps of such compounds, so either may be the nearer."], "on_the_method": {"known_error": "We have no test on bands as narrow as its electrons' and holes', whose masses depend strongly on the functional, and whose real carriers often hop as small polarons."}}, "run_times": {"this_property": ["r²SCAN single point with band energies, 5 runs (16 atoms, 48 k-points): from 6 s (bands at 88 k-points) to 18 s (bands at 224 k-points) on 16 vCPUs (Intel Xeon), summing to 63 s.", "r²SCAN single point with band energies (16 atoms, 48 k-points, bands at 1 k-point): 8 s on 4 vCPUs (Intel Xeon).", "BoltzTraP2, band interpolation and Boltzmann transport (16 atoms, 7 bands, 567 irreducible k-points): 9 s on 4 vCPUs (AMD EPYC).", "Together these used 18 vCPU-minutes."]}}